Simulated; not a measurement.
{"series": "Si adatoms on metals' fcc (110) faces", "what_changes": "the substrate's metal", "about": "These values are gathered from the members' own records, and the series may have further members that aren't given here. A pair of members is compared in the methods that have both. The methods disagree on it if two put it in opposite orders, each by more than any stated margin, and it's otherwise too close to tell if one is within that margin. Signs are counted likewise. A percentage is null where the mean size is within the margin. Agreement between methods doesn't show that they're right.", "quantities": [{"quantity": "barrier for hopping, in the easiest direction, in eV", "methods_and_checks": ["Plane-wave PAW in the DFT code. Sites and paths were searched on a learned potential that was corrected to each member's first method, and were converged in every semilocal one, while any hybrid's values are single points. A barrier for hopping is the highest saddle on the lowest route that was found from the adatom's lowest site to a copy of it, less that site's energy. On flat faces, mostly of metals, r²SCAN+rVV10's barriers have a median error of 26% against 87 measurements, which misses our mark of 20%."], "members": [{"member": "Al(110)", "r²SCAN+rVV10": 0.814, "PBEsol": 0.759, "RPBE": 0.741}, {"member": "Cu(110)", "r²SCAN+rVV10": 0.333, "PBEsol": 0.332, "RPBE": 0.315}, {"member": "Rh(110)", "note": "Its own record lists a doubt.", "PBEsol": 0.267, "r²SCAN+rVV10": 0.204, "RPBE": 0.211}, {"member": "Ag(110)", "r²SCAN+rVV10": 0.297, "PBEsol": 0.315, "RPBE": 0.261}, {"member": "Ir(110)", "note": "Its own record lists a doubt.", "PBEsol": 0.346, "r²SCAN+rVV10": 0.313, "RPBE": 0.285}], "agreement": {"margin": 0.02, "all methods": {"on_each_member's_sign": {"agree": 5, "disagree": 0}, "on_each_pair's_order": {"agree": 7, "disagree": 0, "too_close_to_tell": 3}}, "PBEsol against r²SCAN+rVV10": {"on_each_member's_sign": {"agree": 5, "disagree": 0}, "on_each_pair's_order": {"agree": 7, "disagree": 0, "too_close_to_tell": 3}, "mean_difference": 0.0116, "mean_absolute_difference_as_percent_of_the_mean_size": 8.7, "mean_absolute_difference_in_changes_between_members_as_percent_of_their_mean_size": 21.5}, "RPBE against r²SCAN+rVV10": {"on_each_member's_sign": {"agree": 5, "disagree": 0}, "on_each_pair's_order": {"agree": 8, "disagree": 0, "too_close_to_tell": 2}, "mean_difference": -0.0296, "mean_absolute_difference_as_percent_of_the_mean_size": 8.3, "mean_absolute_difference_in_changes_between_members_as_percent_of_their_mean_size": 14.2}}}, {"quantity": "barrier for hopping, in any other direction, in eV", "methods_and_checks": ["Plane-wave PAW in the DFT code. Sites and paths were searched on a learned potential that was corrected to each member's first method, and were converged in every semilocal one, while any hybrid's values are single points. A barrier for hopping is the highest saddle on the lowest route that was found from the adatom's lowest site to a copy of it, less that site's energy. On flat faces, mostly of metals, r²SCAN+rVV10's barriers have a median error of 26% against 87 measurements, which misses our mark of 20%."], "members": [{"member": "Al(110)", "r²SCAN+rVV10": 1.009, "PBEsol": 0.987, "RPBE": 0.808}, {"member": "Cu(110)", "r²SCAN+rVV10": 1.641, "PBEsol": 1.64, "RPBE": 1.433}, {"member": "Rh(110)", "note": "Its own record lists a doubt.", "PBEsol": 1.497, "r²SCAN+rVV10": 1.404, "RPBE": 1.272}, {"member": "Ag(110)", "r²SCAN+rVV10": 1.297, "PBEsol": 1.351, "RPBE": 1.089}, {"member": "Ir(110)", "note": "Its own record lists a doubt.", "PBEsol": 1.218, "r²SCAN+rVV10": 1.117, "RPBE": 0.979}], "agreement": {"margin": 0.02, "all methods": {"on_each_member's_sign": {"agree": 5, "disagree": 0}, "on_each_pair's_order": {"agree": 10, "disagree": 0}}, "PBEsol against r²SCAN+rVV10": {"on_each_member's_sign": {"agree": 5, "disagree": 0}, "on_each_pair's_order": {"agree": 10, "disagree": 0}, "mean_difference": 0.045, "mean_absolute_difference_as_percent_of_the_mean_size": 4.2, "mean_absolute_difference_in_changes_between_members_as_percent_of_their_mean_size": 21.9}, "RPBE against r²SCAN+rVV10": {"on_each_member's_sign": {"agree": 5, "disagree": 0}, "on_each_pair's_order": {"agree": 10, "disagree": 0}, "mean_difference": -0.177, "mean_absolute_difference_as_percent_of_the_mean_size": 13.7, "mean_absolute_difference_in_changes_between_members_as_percent_of_their_mean_size": 14.3}}}, {"quantity": "barrier for exchange with a surface atom, in eV", "methods_and_checks": ["Plane-wave PAW in the DFT code. Sites and paths were searched on a learned potential that was corrected to each member's first method, and were converged in every semilocal one, while any hybrid's values are single points. In an exchange the adatom takes a surface atom's place, and that atom becomes the adatom. On flat faces, mostly of metals, r²SCAN+rVV10's barriers have a median error of 26% against 87 measurements, which misses our mark of 20%."], "members": [{"member": "Al(110)", "r²SCAN+rVV10": 0.953, "PBEsol": 0.833, "RPBE": 0.813}, {"member": "Cu(110)", "r²SCAN+rVV10": 0.332, "PBEsol": 0.321, "RPBE": 0.279}, {"member": "Rh(110)", "note": "Its own record lists a doubt.", "PBEsol": 0.675, "r²SCAN+rVV10": 0.458, "RPBE": 0.504}, {"member": "Ag(110)", "r²SCAN+rVV10": 0.284, "PBEsol": 0.301, "RPBE": 0.216}, {"member": "Ir(110)", "note": "Its own record lists a doubt.", "PBEsol": 1.135, "r²SCAN+rVV10": 1.064, "RPBE": 0.922}], "agreement": {"margin": 0.02, "all methods": {"on_each_member's_sign": {"agree": 5, "disagree": 0}, "on_each_pair's_order": {"agree": 9, "disagree": 0, "too_close_to_tell": 1}}, "PBEsol against r²SCAN+rVV10": {"on_each_member's_sign": {"agree": 5, "disagree": 0}, "on_each_pair's_order": {"agree": 9, "disagree": 0, "too_close_to_tell": 1}, "mean_difference": 0.0348, "mean_absolute_difference_as_percent_of_the_mean_size": 14.1, "mean_absolute_difference_in_changes_between_members_as_percent_of_their_mean_size": 34.7}, "RPBE against r²SCAN+rVV10": {"on_each_member's_sign": {"agree": 5, "disagree": 0}, "on_each_pair's_order": {"agree": 10, "disagree": 0}, "mean_difference": -0.0714, "mean_absolute_difference_as_percent_of_the_mean_size": 14.5, "mean_absolute_difference_in_changes_between_members_as_percent_of_their_mean_size": 21.2}}}, {"quantity": "adsorption energy, in eV", "methods_and_checks": ["Plane-wave PAW in the DFT code. Sites and paths were searched on a learned potential that was corrected to each member's first method, and were converged in every semilocal one, while any hybrid's values are single points. An adsorption energy is from the clean slab and the free atom, and is negative where the atom binds. Against 26 measured adsorption energies of metal atoms, nearly all on metals, r²SCAN+rVV10's median error is 26% (0.53 eV; always guessing the measured median gives 15%), and it binds too strongly in 21. That misses our mark of 10%."], "members": [{"member": "Al(110)", "r²SCAN+rVV10": -4.995, "PBEsol": -5.216, "RPBE": -4.494}, {"member": "Cu(110)", "r²SCAN+rVV10": -5.287, "PBEsol": -5.479, "RPBE": -4.485}, {"member": "Rh(110)", "note": "Its own record lists a doubt.", "PBEsol": -7.071, "r²SCAN+rVV10": -6.758, "RPBE": -6.02}, {"member": "Ag(110)", "r²SCAN+rVV10": -4.271, "PBEsol": -4.623, "RPBE": -3.553}, {"member": "Ir(110)", "note": "Its own record lists a doubt.", "PBEsol": -7.151, "r²SCAN+rVV10": -6.963, "RPBE": -6.091}], "agreement": {"margin": 0.02, "all methods": {"on_each_member's_sign": {"agree": 5, "disagree": 0}, "on_each_pair's_order": {"agree": 9, "disagree": 0, "too_close_to_tell": 1}}, "PBEsol against r²SCAN+rVV10": {"on_each_member's_sign": {"agree": 5, "disagree": 0}, "on_each_pair's_order": {"agree": 10, "disagree": 0}, "mean_difference": -0.253, "mean_absolute_difference_as_percent_of_the_mean_size": 4.5, "mean_absolute_difference_in_changes_between_members_as_percent_of_their_mean_size": 6.3}, "RPBE against r²SCAN+rVV10": {"on_each_member's_sign": {"agree": 5, "disagree": 0}, "on_each_pair's_order": {"agree": 9, "disagree": 0, "too_close_to_tell": 1}, "mean_difference": 0.726, "mean_absolute_difference_as_percent_of_the_mean_size": 12.8, "mean_absolute_difference_in_changes_between_members_as_percent_of_their_mean_size": 11.6}}}]}